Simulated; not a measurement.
{"formula": "IrSi2", "space_group": "Fm-3m", "property": "plasma frequency and Fermi velocity", "method": {"name": "r²SCAN", "program": "The DFT code and BoltzTraP2 26.3.1", "known_error": "In our tests on 28 metals, its plasma frequencies missed the measured ones by 13% in the median and were mostly too high, most of all in the magnets Fe and FeSn, at 1.7 and 2.6 times the measured."}, "notes": ["BoltzTraP2 interpolated the bands from 145 irreducible k-points. The sums over the Fermi surface are at 300 K, without spin–orbit coupling. The plasma frequency is Drude's, unscreened. All electrons are taken to have one mean free path λ, which isn't calculated. Correlations that make electrons heavier are left out."], "values": {"plasma_frequency_eV": 6.54, "rms_fermi_velocity_1e5_m_per_s": 8.88, "resistivity_times_mean_free_path_1e-16_ohm_m2": 10.6}, "structure": {"cell": {"a": 5.677}, "sites": [["Ir", "4a", 0, 0, 0], ["Si", "8c", 0.25, 0.25, 0.25]], "relaxed_in": "r²SCAN", "starting_structure": "a calculated one from the Materials Project"}, "ground_state": {"method": "r²SCAN", "program": "dft", "energy_above_hull_meV_per_atom": 58, "magnetic_order": "none"}, "notes_on_the_results": {"notes": ["On their own k-mesh, these sums have 0.32 states per eV and atom at the Fermi level."]}, "run_times": {"this_property": ["r²SCAN single point with band energies, 3 runs (3 atoms, 1,024 k-points): from 4 s (bands at 72 k-points) to 7 s (bands at 145 k-points) on 4 vCPUs (AMD EPYC), summing to 17 s.", "BoltzTraP2, band interpolation and Boltzmann transport, 2 runs (3 atoms, 3 bands): 9 s (145 irreducible k-points) and 10 s (72 irreducible k-points) on 4 vCPUs (AMD EPYC).", "Together these used 2.4 vCPU-minutes."]}}